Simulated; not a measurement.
{"formula": "Lu2Cu(SO4)2(TeO3)2", "space_group": "P-1", "property": "electric field gradients and quadrupole couplings", "method": {"name": "r²SCAN+U (U = 3 eV on Cu)", "program": "dft", "known_error": "In our tests on 74 crystals, none a known magnet or with a U, 83 quadrupole couplings lay typically 10% from the measured ones, but small ones can be far off, and in four salts with nearly degenerate d orbitals Fe's Mössbauer splittings were mostly 1.6 to 3 times too large."}, "notes": ["The gradients are for atoms at rest. Vzz is the tensor's principal value of largest size. A coupling is the size of eQVzz/h, for the isotope's tabulated quadrupole moment Q (Stone, IAEA, INDC(NDS)-0833, 2021). A site's number counts its element's sites in the structure's order.", "Spin–orbit coupling is left out, which can move the gradients at and beside Lu and Te. In our tests it moved some heavy elements' by next to nothing, and Bi's in Bi₂Se₃ by over half.", "The gradients are those of the magnetic state, whose order, uneven filling of the orbitals or slight distortion can give a site a gradient or an asymmetry that the structure's symmetry forbids. Where it makes a site's atoms differ, the largest is given. An NQR line leaves out the hyperfine field of that order, which would split it.", "The remaining notes are on the crystal's structure and ground state.", "In our tests on ten oxides and oxychlorides of divalent Cu, the gap in r²SCAN with a U missed measured ones by 0.4 eV on average, and was from 1.0 too narrow to 0.4 too wide.", "r²SCAN+U can choose the wrong magnetic order, or give one to a crystal that really has none."], "caution": "Some of these results are doubtful; see the notes after them.", "values": {"sites": {"Lu": {"Vzz_1e21_V_per_m2": -12.7, "asymmetry": 0.82, "isotope": "175Lu", "quadrupole_coupling_size_MHz": 1072, "highest_NQR_line_MHz": 213}, "Cu": {"Vzz_1e21_V_per_m2": -18.5, "asymmetry": 0.15, "Vzz_axis": "at 87° to its shortest bond (to O)", "isotope": "63Cu", "quadrupole_coupling_size_MHz": 98.3, "highest_NQR_line_MHz": 49.3}, "Te": {"Vzz_1e21_V_per_m2": -49.6, "asymmetry": 0.13}, "S": {"Vzz_1e21_V_per_m2": -1.64, "asymmetry": 0.18, "isotope": "33S", "quadrupole_coupling_size_MHz": 2.75, "highest_NQR_line_MHz": 1.38}, "O1": {"Vzz_1e21_V_per_m2": 13.2, "asymmetry": 0.02, "isotope": "17O", "quadrupole_coupling_size_MHz": 8.17, "highest_NQR_line_MHz": 2.45}, "O2": {"Vzz_1e21_V_per_m2": 10.2, "asymmetry": 0.61, "isotope": "17O", "quadrupole_coupling_size_MHz": 6.29, "highest_NQR_line_MHz": 1.77}, "O3": {"Vzz_1e21_V_per_m2": 13.9, "asymmetry": 0.14, "isotope": "17O", "quadrupole_coupling_size_MHz": 8.59, "highest_NQR_line_MHz": 2.57}, "O4": {"Vzz_1e21_V_per_m2": 14.0, "asymmetry": 0.1, "isotope": "17O", "quadrupole_coupling_size_MHz": 8.64, "highest_NQR_line_MHz": 2.59}, "O5": {"Vzz_1e21_V_per_m2": 13.7, "asymmetry": 0.13, "isotope": "17O", "quadrupole_coupling_size_MHz": 8.48, "highest_NQR_line_MHz": 2.53}, "O6": {"Vzz_1e21_V_per_m2": 9.96, "asymmetry": 0.02, "isotope": "17O", "quadrupole_coupling_size_MHz": 6.16, "highest_NQR_line_MHz": 1.85}, "O7": {"Vzz_1e21_V_per_m2": 9.43, "asymmetry": 0.34, "isotope": "17O", "quadrupole_coupling_size_MHz": 5.84, "highest_NQR_line_MHz": 1.71}}}, "structure": {"cell": {"a": 5.334, "b": 8.097, "c": 8.12, "alpha": 114.72, "beta": 105.91, "gamma": 96.86}, "sites": [["Lu", "2i", 0.3283, 0.2669, 0.4667], ["Cu", "1a", 0, 0, 0], ["Te", "2i", 0.3738, 0.7364, 0.8581], ["S", "2i", 0.0909, 0.7732, 0.2718], ["O", "2i", 0.0368, 0.251, 0.9239], ["O", "2i", 0.0579, 0.8055, 0.7716], ["O", "2i", 0.11, 0.3202, 0.6768], ["O", "2i", 0.1999, 0.9748, 0.4173], ["O", "2i", 0.3183, 0.684, 0.2803], ["O", "2i", 0.3723, 0.5769, 0.61], ["O", "2i", 0.3865, 0.0747, 0.1512]], "relaxed_in": "r²SCAN+U (U = 3 eV on Cu)", "starting_structure": "a measured one from the Crystallography Open Database"}, "ground_state": {"method": "r²SCAN+U", "program": "dft", "energy_above_hull_meV_per_atom": 0, "magnetic_order": "antiferromagnetic"}, "notes_on_the_results": {"notes": ["By Löwdin's projections, Cu's d orbitals hold 9.25 electrons, and dxy + dx²−y² − (dxz + dyz)/2 − dz² is −0.68, with z along the axis of Vzz. These counts move charge from anions to cations, so they compare only between sites with like neighbours, and to about 0.03 electron. A positive imbalance makes Vzz more positive, but uneven p orbitals, which aren't counted, often outweigh it.", "Where the asymmetry is near 1, Vzz's sign and axis say little.", "The remaining notes are on the crystal's structure and ground state.", "The electrons with a U may settle in several states, and this is the lowest that a search found in this cell."]}, "run_times": {"this_property": ["r²SCAN+U single point with electric field gradients (42 atoms, 80 k-points, spin-polarised): 78 s on 16 vCPUs (AMD EPYC).", "r²SCAN+U single point (42 atoms, 80 k-points, spin-polarised): 2.3 min on 16 vCPUs (AMD EPYC).", "Together these used 57 vCPU-minutes."]}}